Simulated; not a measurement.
{"formula": "CdZnS2", "space_group": "Pna2_1", "property": "Seebeck coefficient against doping and temperature", "of": {"carriers": "electrons"}, "method": {"name": "Boltzmann equation at a constant relaxation time, on HSE06's bands with spin–orbit coupling, as our own script fitted them to its levels and r²SCAN's", "program": "The DFT code and BoltzTraP2 26.3.1", "known_error": "In our only tests with gaps over 1 eV in r²SCAN, on three oxides and TiCoSb, whose gaps reach 2.2 eV, it fell short of all 14 measured coefficients, typically by a third."}, "notes": ["BoltzTraP2 interpolated the bands from 93 k-points that symmetry leaves distinct, and misses further points near the edges by about 1 meV.", "Each mass is that of one parabolic band with as many electrons and the same conductivity or Seebeck coefficient.", "The values without an axis are for grains of all orientations side by side.", "While one sign of carrier conducts, the coefficient depends on how the relaxation time changes with energy, and not on its length. The second set of values has scattering in proportion to the density of states, which in doped crystals missed measurements by more, nearly always falling short, and sometimes had the wrong sign.", "The highest power factor is sought among the dopings of 10¹⁷ to 10²¹ per cm³ that give the coefficient the carriers' own sign, and leave the Fermi level within 0.5 eV of the gap.", "Doping only moves the Fermi level in the static crystal's bands, which is crude at 10²¹ per cm³. Phonon drag and polarons are left out, and whether the crystal can be so doped or so heated isn't calculated.", "The remaining notes are on the crystal's structure and ground state.", "The gap in r²SCAN is typically 20 to 30% too narrow, by our tests."], "caution": "Some of these results are doubtful; see the notes after them.", "values": {"net_doping_per_cm3": [1e+18, 1e+19, 1e+20, 1e+21], "seebeck_coefficient_microvolt_per_K": {"300 K": [-282, -112, -29, null], "600 K": [-372, -185, -58, null], "900 K": [-426, -235, -85, null]}, "seebeck_coefficient_with_scattering_by_density_of_states_microvolt_per_K": {"300 K": [-233, -77, -12, null], "600 K": [-320, -138, -26, null], "900 K": [-371, -182, -42, null]}, "seebeck_coefficient_by_axis_microvolt_per_K": {"a": {"300 K": [-282, -112, -29, null], "600 K": [-371, -185, -57, null], "900 K": [-426, -234, -84, null]}, "b": {"300 K": [-282, -112, -29, null], "600 K": [-372, -185, -58, null], "900 K": [-426, -235, -85, null]}, "c": {"300 K": [-282, -112, -29, null], "600 K": [-372, -185, -58, null], "900 K": [-426, -235, -85, null]}}, "conductivity_over_relaxation_time_1e18_per_ohm_m_s": {"300 K": [0.14, 1.4, 11, null], "600 K": [0.14, 1.3, 11, null], "900 K": [0.13, 1.3, 11, null]}, "conductivity_over_relaxation_time_by_axis_1e18_per_ohm_m_s": {"a": {"300 K": [0.14, 1.3, 11, null], "600 K": [0.13, 1.3, 10, null], "900 K": [0.12, 1.2, 10, null]}, "b": {"300 K": [0.14, 1.4, 11, null], "600 K": [0.13, 1.3, 11, null], "900 K": [0.13, 1.2, 11, null]}, "c": {"300 K": [0.15, 1.5, 12, null], "600 K": [0.15, 1.4, 12, null], "900 K": [0.14, 1.4, 12, null]}}, "fermi_level_above_the_conduction_band_bottom_eV": {"300 K": [-0.02, 0.08, 0.36, null], "600 K": [-0.09, 0.05, 0.35, null], "900 K": [-0.19, 0.01, 0.34, null]}, "conductivity_mass_in_electron_masses": {"300 K": [0.2, 0.2, 0.25, null], "600 K": [0.21, 0.21, 0.25, null], "900 K": [0.22, 0.22, 0.26, null]}, "seebeck_mass_in_electron_masses": {"300 K": [0.19, 0.19, 0.21, null], "600 K": [0.19, 0.2, 0.21, null], "900 K": [0.2, 0.2, 0.21, null]}, "highest_power_factor_over_relaxation_time_1e10_W_per_m_K2_s": {"300 K": 1.8, "600 K": 4.8, "900 K": 8.7}, "doping_at_that_power_factor_per_cm3": {"300 K": 7e+18, "600 K": 2e+19, "900 K": 4e+19}, "seebeck_coefficient_at_that_power_factor_microvolt_per_K": {"300 K": -134, "600 K": -134, "900 K": -138}, "gap_of_these_bands_eV": 2.67}, "structure": {"cell": {"a": 6.866, "b": 7.988, "c": 6.5}, "sites": [["Cd", "4a", 0.0876, 0.1235, 0], ["Zn", "4a", 0.0781, 0.6261, -0.0003], ["S", "4a", 0.0678, 0.6115, 0.6402], ["S", "4a", 0.097, 0.1386, 0.6083]], "relaxed_in": "r²SCAN", "starting_structure": "a calculated one from the Alexandria database"}, "ground_state": {"method": "r²SCAN", "program": "dft", "energy_above_hull_meV_per_atom": 6, "magnetic_order": "none"}, "notes_on_the_results": {"notes": ["The bands are r²SCAN's, corrected by a fit to HSE06's own levels at 38 k-points. Near the edges the fit misses a point that is left out of it by about 3 meV, on average.", "The bands have a gap of 2.67 eV, against a gap of 2.06 eV in r²SCAN with spin–orbit coupling.", "Within 0.3 eV of their bottom, the conduction bands have minima at Γ (one valley).", "A null Seebeck coefficient at one doping is where the Fermi level would lie over 0.5 eV beyond the gap, which wasn't calculated."]}, "run_times": {"this_property": ["r²SCAN+SOC single point with band energies, 6 runs (16 atoms, 36 k-points): from 16 s (bands at 4 k-points) to 60 s (bands at 61 k-points) on 16 vCPUs (AMD EPYC), summing to 3.1 min.", "Gaussian-process model of a hybrid's correction to the bands, 3 runs: 1 to 2 s each on 4 vCPUs (AMD EPYC), summing to 4 s.", "HSE06+SOC single point with band energies, 5 runs (16 atoms, 3×3×3 k-mesh, bands at 6 k-points, light settings): 2.0 to 2.5 min each on 32 vCPUs (AMD EPYC), summing to 12 min.", "BoltzTraP2, band interpolation and Boltzmann transport (16 atoms, 18 bands, 93 irreducible k-points): 4 s on 4 vCPUs (AMD EPYC).", "BoltzTraP2, band interpolation and search for valleys (16 atoms, 18 bands, 93 irreducible k-points): 2 s on 4 vCPUs (AMD EPYC).", "Together these used 7.0 vCPU-hours."]}}